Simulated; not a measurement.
{"formula": "K2Y4Cu4Se9", "space_group": "C2/m", "property": "electric field gradients and quadrupole couplings", "method": {"name": "r²SCAN", "program": "dft", "known_error": "In our tests on 74 crystals, 83 quadrupole couplings of various elements lay typically 10% from the measured ones, and within 25% four times in five, though small ones can be far off."}, "notes": ["The gradients are for atoms at rest. Vzz is the tensor's principal value of largest size. A coupling is the size of eQVzz/h, for the isotope's tabulated quadrupole moment Q (Stone, IAEA, INDC(NDS)-0833, 2021). A site's number counts its element's sites in the structure's order.", "The remaining notes are on the crystal's structure and ground state.", "r²SCAN puts Cu's and Ag's filled d levels too high, so such a compound's gap is typically 0.6 to 1.1 eV too narrow, and can close."], "caution": "Some of these results are doubtful; see the notes after them.", "values": {"sites": {"K": {"Vzz_1e21_V_per_m2": -0.83, "asymmetry": 0.01, "isotope": "39K", "quadrupole_coupling_size_MHz": 1.21, "highest_NQR_line_MHz": 0.605}, "Y1": {"Vzz_1e21_V_per_m2": -2.63, "asymmetry": 0.52}, "Y2": {"Vzz_1e21_V_per_m2": 1.0, "asymmetry": 0.82}, "Cu1": {"Vzz_1e21_V_per_m2": 3.92, "asymmetry": 0.84, "Vzz_axis": "at 78° to its shortest bond (to Se)", "isotope": "63Cu", "quadrupole_coupling_size_MHz": 20.9, "highest_NQR_line_MHz": 11.6}, "Cu2": {"Vzz_1e21_V_per_m2": -1.41, "asymmetry": 1.0, "isotope": "63Cu", "quadrupole_coupling_size_MHz": 7.48, "highest_NQR_line_MHz": 4.32}, "Se1": {"Vzz_1e21_V_per_m2": -7.01, "asymmetry": 0.26}, "Se2": {"Vzz_1e21_V_per_m2": -11.4, "asymmetry": 0.96}, "Se3": {"Vzz_1e21_V_per_m2": 7.58, "asymmetry": 0.29}, "Se4": {"Vzz_1e21_V_per_m2": 9.14, "asymmetry": 0.68}, "Se5": {"Vzz_1e21_V_per_m2": 19.8, "asymmetry": 0.41}}}, "structure": {"cell": {"a": 14.247, "b": 4.1, "c": 16.479, "beta": 109.28}, "sites": [["K", "4i", 0.0321, 0, 0.7679], ["Y", "4i", 0.2333, 0, 0.6041], ["Y", "4i", 0.3449, 0, 0.9445], ["Cu", "4i", 0.2405, 0, 0.2285], ["Cu", "4i", 0.4274, 0, 0.5295], ["Se", "2a", 0, 0, 0], ["Se", "4i", 0.1348, 0, 0.4238], ["Se", "4i", 0.3018, 0, 0.105], ["Se", "4i", 0.3548, 0, 0.7777], ["Se", "4i", 0.392, 0, 0.3704]], "relaxed_in": "r²SCAN", "starting_structure": "a calculated one from the Materials Project"}, "ground_state": {"method": "r²SCAN", "program": "dft", "energy_above_hull_meV_per_atom": 6, "magnetic_order": "none"}, "notes_on_the_results": {"notes": ["By Löwdin's projections, Cu1's d orbitals hold 9.82 electrons, and dxy + dx²−y² − (dxz + dyz)/2 − dz² is +0.02, with z along the axis of Vzz; Cu2's d orbitals hold 9.82 electrons, and dxy + dx²−y² − (dxz + dyz)/2 − dz² is −0.01, with z along the axis of Vzz. These counts move charge from anions to cations, so they compare only between sites with like neighbours, and to about 0.03 electron. A positive imbalance makes Vzz more positive, but uneven p orbitals, which aren't counted, often outweigh it.", "Where the asymmetry is near 1, Vzz's sign and axis say little."]}, "run_times": {"this_property": ["r²SCAN single point with electric field gradients (19 atoms, 108 k-points): 22 s on 16 vCPUs (AMD EPYC).", "r²SCAN single point (19 atoms, 108 k-points): 34 s on 16 vCPUs (AMD EPYC).", "Together these used 15 vCPU-minutes."]}}